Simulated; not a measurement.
{"formula": "K2AuSb", "space_group": "Cmcm", "property": "electric field gradients and quadrupole couplings", "method": {"name": "r²SCAN+rVV10", "program": "dft", "known_error": "These runs use's own PAW data, which differ from the ground state's."}, "notes": ["The gradients are for atoms at rest. Vzz is the tensor's principal value of largest size. A coupling is the size of eQVzz/h, for the isotope's tabulated quadrupole moment Q (Stone, IAEA, INDC(NDS)-0833, 2021).", "Spin–orbit coupling is left out, which can move the gradients at and beside Au and Sb. In our tests it moved some heavy elements' by next to nothing, and Bi's in Bi₂Se₃ by over half.", "The remaining notes are on the crystal's structure and ground state.", "Without spin–orbit coupling, a narrow gap in r²SCAN+rVV10 of a compound of Sb, Te, Hg or Tl can be too wide as well as too narrow."], "values": {"sites": {"K": {"Vzz_1e21_V_per_m2": -0.72, "asymmetry": 0.27, "isotope": "39K", "quadrupole_coupling_size_MHz": 1.05, "highest_NQR_line_MHz": 0.532}, "Au": {"Vzz_1e21_V_per_m2": -47.7, "asymmetry": 0.06, "Vzz_axis": "towards a neighbouring Sb", "isotope": "197Au", "quadrupole_coupling_size_MHz": 631, "highest_NQR_line_MHz": 316}, "Sb": {"Vzz_1e21_V_per_m2": -14.5, "asymmetry": 0.06, "isotope": "121Sb", "quadrupole_coupling_size_MHz": 190, "highest_NQR_line_MHz": 56.9}}}, "structure": {"cell": {"a": 10.383, "b": 7.841, "c": 6.458}, "sites": [["K", "8g", 0.1701, 0.3329, 0.25], ["Au", "4a", 0, 0, 0], ["Sb", "4c", 0, 0.7308, 0.25]], "relaxed_in": "r²SCAN+rVV10", "starting_structure": "a calculated one from the Materials Project"}, "ground_state": {"method": "r²SCAN+rVV10", "program": "dft", "energy_above_hull_meV_per_atom": 0, "magnetic_order": "none"}, "notes_on_the_results": {"notes": ["Among the atoms of Au, Vzz lies along 2 different directions.", "By Löwdin's projections in the DFT code, Au's d orbitals hold 9.79 electrons, and dxy + dx²−y² − (dxz + dyz)/2 − dz² is +0.14, with z along the axis of Vzz. These counts move charge from anions to cations, so they compare only between sites with like neighbours, and to about 0.03 electron. A positive imbalance makes Vzz more positive, but uneven p orbitals, which aren't counted, often outweigh it.", "The gradient at Au is less sure than the known error says. Those of linear gold(I) were 11 to 38% too small, and those of square-planar gold(III) up to 1.9 mm/s off, most of all where the measured one is near zero."]}, "run_times": {"this_property": ["r²SCAN+rVV10 single point with electric field gradients (8 atoms, 144 k-points): 14 s on 4 vCPUs (Intel Xeon).", "r²SCAN+rVV10 single point (8 atoms, 144 k-points): 18 s on 4 vCPUs (AMD EPYC).", "Together these used 2.1 vCPU-minutes."]}}